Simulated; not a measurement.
{"fragment": "SiH3SiH2", "formula": "Si2H5", "covered_by": "acac*, 5 in the cell, or 3.4 a nm²", "abbreviations": {"acac": "acetylacetonate, C5H7O2"}, "face": "CoSi₂(111)", "about": "Part of a network of reactions for the thermal atomic layer deposition of CoSi2 on itself. The slab was cut from the crystal at rev-vdW-DF2's lattice (a = 5.349 Å), and is 10.7 Å thick, with its lowest 50% of atoms held and Si outermost. In rev-vdW-DF2 it had the lowest surface energy of 18 endings of 9 low-index faces that aren't polar, each in its smallest cell, at chemical potentials midway between those of the film's equilibria with its two neighbouring solids. In rev-vdW-DF2's tests of this slab with Cl, CO and an adatom, a finer k-mesh than the energies' moved an energy of adsorption by up to 0.02 eV (1.6%), a wider cell (where the site was the same) by 0.01 eV (1.2%), and more held layers by 0.09 eV (7.5%), where the percentages are of those energies' mean size.", "method": "Plane-wave PAW DFT in our DFT code. rev-vdW-DF2 made the structures and vibrations, from starts that learned potentials proposed, and r²SCAN+rVV10, optB88-vdW and RPBE are single points on those structures. optB88-vdW is close kin to rev-vdW-DF2, so their agreement shows little. RPBE has no dispersion, so it binds large fragments too weakly, to the slab and to each other. A star marks what is adsorbed. Energies are electronic, with no zero-point energy unless they say so. PET-MAD ran with D3 dispersion. The slab is Co48Si96, with its lowest 72 atoms held, in a cell of 1.49 nm² by 30 Å, with a dipole correction. Its k-mesh is 2×2 shifted for structures and 3×3 shifted for energies, which are extrapolated from a Gaussian smearing of 0.2 eV. Each energy had a search for lower electronic states. rev-vdW-DF2's also tested for a magnet, and the other methods have spin only where it found one. In a bond or a structure the slab's atoms are marked (s) and the layer's (l), and z is from the slab's highest atom under the layer alone. Atoms count as bonded within 1.22 times the sum of their covalent radii plus 0.1 Å, and hollows of different stacking aren't told apart. Wavenumbers are with the slab held still, so by the reduced mass the stretch of a bond to one of its atoms is too low, by up to about half where that atom is much the lighter. The layer is held still too, so the stretch of a heavy atom's bond to one of its light atoms can be several times too low. The layer's copies are spectators, and whatever the equation names is added to them. Every structure has that same count, which stay whole on the slab but are arranged anew, and its energy is taken against the layer alone, as its own search arranged it, which needn't be the lowest way. What is added can squeeze the spectators into the rest of a small cell, which can cost more than on a wide face at this coverage. Only a metal atom that is added, bare or in a complex, may bond to spectators, and not if one of its ligands is their like. Any other bond to one counts as another species, and so as another step. Whether such a layer would form, or last at a process's temperature, isn't tested here.", "the_layer_alone_in_rev-vdW-DF2": {"copies_by_their_bonds": {"O to 1 Si (×2)": 5}}, "known_errors": ["Against 9 binding energies of H, O and small molecules on Ru, Rh and Ir, derived from measurements, the mean absolute error was 0.33 eV (29% of the mean size) in rev-vdW-DF2, 0.49 (43%) in r²SCAN+rVV10, 0.33 (29%) in optB88-vdW and 0.29 (25%) in RPBE. In rev-vdW-DF2, all of them were too strong. RPBE's error is mostly that of NH₃ and two alkanes, which it binds too weakly or not at all. In rev-vdW-DF2, 7 differences between them of over 0.2 eV (0.61 on average) were 25% off, and 100% had the right sign. So rev-vdW-DF2 missed our pass mark (0.2 eV and 25%, with differences under 50% off and 85% right in sign). Trends between faces are barely tested. No measured case had a halogen, a precursor or a large ligand, or was on Mo or a compound.", "That check is of clean faces. Among spectators only two values were checked, water's binding among O on Ru and CO's barrier to burning among O on Rh (with 0.44 of a layer, against the measured 0.5), and the mean absolute error was 0.18 eV (20% of the mean size) in rev-vdW-DF2, 0.33 (37%) in r²SCAN+rVV10, 0.18 (21%) in optB88-vdW and 0.27 (30%) in RPBE. These are too few for a pass.", "A lower arrangement may exist. A fragment that is no step's reactant has seldom had such a start.", "Of 161 random states and tops on covered faces, a search twice as long from another seed found one lower by over 0.1 eV for 29 (18%), by 1.12 eV at most, and only a higher one for 25. It found one for 1 of the 2 that had none.", "In 14 random cases with no spin in the narrower cells, VASP's r²SCAN+rVV10 gave the saddles' heights over their two ends within 0.008 eV of this program's on average (1.0% of their mean size), and 0.04 eV at worst."], "search": "The learned potential PET-MAD relaxed 68 starts, and then 32 changes to the lowest. Some were set aside, as it broke up (3 starts); it bonded to a spectator (3 starts); a spectator broke up (2 starts); a spectator rose out of contact with the slab (1 start). Another learned potential relaxed the lowest again. DFT relaxed 4 of the proposed structures.", "reaction": "2 SiH4(g) → SiH3SiH2* + 1.5 H2(g)", "its_energy_eV": {"covered": {"r²SCAN+rVV10": -1.46, "optB88-vdW": 0.04, "RPBE": 1.12, "signs": "differ"}, "clean": {"rev-vdW-DF2": -1.31, "r²SCAN+rVV10": -1.72, "optB88-vdW": -1.04, "RPBE": -0.53}}, "rise_from_the_clean_face_eV": {"rev-vdW-DF2": 0.89, "r²SCAN+rVV10": 0.27, "optB88-vdW": 1.08, "RPBE": 1.66, "range": "1.39 eV, 143% of their mean size (0.81 eV without RPBE)", "signs": "agree"}, "in_rev-vdW-DF2": {"bonded": "Si to 1 Si", "bonded_on_the_clean_face": "Si to 1 Co and 1 Si (×2); H to 1 Co and 1 Si", "bonds_to_the_slab_Å": {"Si1–Si(s)": [2.35]}, "own_bonds_Å": {"Si1–H2": 1.49, "Si1–H3": 1.5, "Si1–Si4": 2.35, "Si4–H5": 1.49, "Si4–H6": 1.52, "Si4–H7": 1.49}, "bader_charge_e": -0.26, "bader_charges_e": {"Si1": 1.21, "H2": -0.66, "H3": -0.66, "Si4": 1.81, "H5": -0.64, "H6": -0.67, "H7": -0.65}, "work_function_eV": {"the_layer_alone": 2.62, "with_it": 2.52}, "wavenumbers_cm-1": "87 106 129 195 246 256 362 416 464 476 648 651 829 893 912 914 2020 2167 2178 2180 2205", "to_the_nearest_spectators_Å": ["H5–C(l) 2.75", "Si1–H(l) 2.88", "Si4–H(l) 2.96"], "structure_Å": "Si1 0.00 0.00 2.17; H2 0.19 1.25 2.96; H3 -1.18 -0.60 2.87; Si4 1.89 -1.21 2.86; H5 1.91 -2.65 2.50; H6 1.97 -1.15 4.37; H7 3.14 -0.57 2.36; Si(s) -0.29 0.28 -0.15; C(l) 3.47 -4.92 2.44; H(l) -2.22 1.70 2.84; H(l) 2.74 1.29 4.18"}, "notes": ["Some of the clean face's values are from a cell of another width."], "notes_on_the_results": {"doubts": ["SiH3SiH2*, with the layer, moves an atom of the slab by about 0.95 Å, so it doesn't simply lie on the face as that was cut.", "SiH3SiH2* on the clean face is 0.34 eV higher in rev-vdW-DF2 in the lowest pose found with no bond past the usual limit."]}, "run_times": ["a search for a fragment's layers with the learned potential PET-MAD (270 atoms): 12,859 s on 16 vCPUs (AMD EPYC).", "anneals by molecular dynamics, and relaxations with a learned potential, and not DFT (214 atoms): 112 s on one shared H100.", "relaxations with a learned potential, and not DFT, 2 runs (214 to 221 atoms): 4 to 5 s each on one shared H100.", "rev-vdW-DF2 relaxation of a slab in our DFT code, 9 runs (214 to 221 atoms): 302 to 2,005 s each on 16 vCPUs (AMD EPYC, Intel Xeon).", "rev-vdW-DF2 single point on a slab in our DFT code, with a search for lower electronic states, 3 runs (214 to 221 atoms): 415 to 589 s each on 32 vCPUs (AMD EPYC).", "a search for a fragment's poses with the learned potential PET-MAD (151 atoms): 400 s on 16 vCPUs (Intel Xeon).", "a search for a fragment's poses among spectators with the learned potential PET-MAD (221 atoms): 1,764 s on 16 vCPUs (AMD EPYC).", "r²SCAN+rVV10 single point on a slab in our DFT code, with a search for lower electronic states, 2 runs (214 to 221 atoms): 353 to 453 s each on 32 vCPUs (Intel Xeon).", "optB88-vdW single point on a slab in our DFT code, with a search for lower electronic states, 2 runs (214 to 221 atoms): 58 to 65 s each on 32 vCPUs (AMD EPYC).", "RPBE single point on a slab in our DFT code, with a search for lower electronic states, 2 runs (214 to 221 atoms): 52 to 63 s each on 32 vCPUs (AMD EPYC).", "rev-vdW-DF2 single point on a slab in our DFT code, with a search for lower electronic states (214 atoms): 122 s on 16 vCPUs (Intel Xeon).", "rev-vdW-DF2 force constants of an adsorbate by finite differences in our DFT code, 2 runs (221 atoms): 428 to 980 s each on 16 vCPUs (AMD EPYC, Intel Xeon)."]}